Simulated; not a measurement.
{"formula": "GdTe2", "space_group": "P4/nmm", "property": "plasma frequency and Fermi velocity", "method": {"name": "r²SCAN+rVV10", "program": "The DFT code and BoltzTraP2 26.3.1", "known_error": "In our tests on 28 metals, its plasma frequencies missed the measured ones by 13% in the median and were mostly too high, most of all in the magnets Fe and FeSn, at 1.7 and 2.6 times the measured."}, "notes": ["These are the figures of the magnetic order that is given, and can change much with that order."], "caution": "Some of these results are doubtful; see the notes after them.", "structure": {"origin_choice": 2, "cell": {"a": 4.439, "c": 8.918}, "sites": [["Gd", "2c", 0.25, 0.25, 0.2715], ["Te", "2a", 0.75, 0.25, 0], ["Te", "2c", 0.25, 0.25, 0.6299]], "relaxed_in": "r²SCAN+rVV10", "starting_structure": "a calculated one from the Materials Project"}, "values": {"plasma_frequency_eV": null, "rms_fermi_velocity_1e5_m_per_s": null, "resistivity_times_mean_free_path_1e-16_ohm_m2": null}, "ground_state": {"method": "r²SCAN+rVV10", "program": "dft", "energy_above_hull_meV_per_atom": 6, "magnetic_order": "antiferromagnetic", "kind_of_order_is_decided_in_this_method": false}, "notes_on_the_results": {"notes": ["The sums over the Fermi surface are at 300 K, without spin–orbit coupling. The plasma frequency is Drude's, unscreened. All electrons are taken to have one mean free path λ, which isn't calculated. Correlations that make electrons heavier are left out. The figures below failed a check, so they are only a guide, and aren't given as values.", "The plasma frequency is 5.55 eV in the ab plane and 0.28 along c, with a root mean square of 4.54. The root-mean-square velocity is 11.8 × 10⁵ m/s. On their own k-mesh, these sums have 0.16 states per eV and atom at the Fermi level.", "The resistivity times λ is 19.8 × 10⁻¹⁶ Ω m² in the ab plane and 3400 along c, with a harmonic mean of 29.6. A product of over 999 isn't given as a value, since it is only rough, and the k-mesh's noise can make it far too low.", "These figures aren't settled: between the two densest k-meshes that were used, the lowest, the middle and the highest plasma frequency differ by 0.09, 0.37 and 0.39 eV, and their root mean square by 7%.", "A check of the slopes at some points suggests that the interpolation makes the plasma frequency about 5% too low.", "The remaining notes are on the crystal's structure and ground state.", "Only estimates put some other structures of this formula higher, so one may still be lower. They rest on stored DFT results in the DFT code's r²SCAN, shifted by a fit to the scale of the DFT code's r²SCAN+rVV10. Only the shift depends on structures that a learned potential relaxed.", "The magnetic order is undecided, since the lowest states are too close to rank with confidence.", "r²SCAN+rVV10 can choose the wrong magnetic order in a metal."]}, "run_times": {"this_property": ["r²SCAN+rVV10 single point with band energies, 27 runs (12 atoms, 256 k-points, spin-polarised): from 32 s (bands at 65 k-points) to 2.3 min (bands at 772 k-points) on 16 vCPUs, summing to 44 min.", "BoltzTraP2, band interpolation and Boltzmann transport, 4 runs (12 atoms, 10 bands): from 5 s (65 irreducible k-points) to 9 s (1,220 irreducible k-points) on 4 vCPUs, summing to 27 s.", "BoltzTraP2, band interpolation and Boltzmann transport, 2 runs (12 atoms, 10 bands): 28 s (3,271 irreducible k-points) and 3.5 min (9,262 irreducible k-points) on 32 vCPUs (AMD EPYC).", "Together these used 14 vCPU-hours."]}}